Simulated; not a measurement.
{"formula": "LaBr2F", "space_group": "R3m", "property": "relaxed structure and formation energy", "method": {"name": "r²SCAN+rVV10", "program": "dft", "known_error": "On layered crystals in our tests, it missed measured formation enthalpies by 0.08 eV per atom and volumes by 1.9% on average. Its competing phases and elements may have used any of our builds. Put on one zero, their energies agreed within 0.13 meV per atom in nine of ten, but about one magnetic run in fifty ended in another state."}, "notes": ["The hull is built from a list of measured and predicted phases of these elements, in the same method. Most of those were relaxed by a learned potential and then loosely by DFT, which in a few left the potential's cell as it was.", "A label such as Br1 counts that element's sites, in the structure's order.", "The formation energy is relative to double hcp La, solid Br₂ and F₂ molecules.", "The gap of a halide in r²SCAN+rVV10 is typically 25 to 35% too narrow, by our tests."], "values": {"formation_energy_eV_per_atom": -3.058, "energy_above_hull_meV_per_atom": 3, "cohesive_energy_eV_per_atom": 5.08, "band_gap_eV": 4.07, "gap_is_direct": false, "least_direct_gap_eV": 4.15, "density_g_per_cm3": 4.93, "volume_Å3_per_atom": 26.77, "magnetic_order": "none", "dimensions_of_bonding": 2, "is_polar": true, "nearest_neighbours_Å": {"La–F": 2.43, "La–Br": 3.12}, "neighbours": {"La": "3 F at 2.43 Å and 6 Br at 3.12 Å", "Br1": "3 La at 3.12 Å", "Br2": "3 La at 3.12 Å", "F": "3 La at 2.43 Å"}, "lowest_mixture_of_other_formulas": [{"formula": "LaBr3", "space_group": "P6_3/m", "share_of_atoms": 0.5, "formation_energy_eV_per_atom": -2.301, "structure_is_from": "the Materials Project"}, {"formula": "LaBrF2", "space_group": "R-3m", "share_of_atoms": 0.5, "formation_energy_eV_per_atom": -3.822, "structure_is_from": "our own calculations"}], "energy_above_that_mixture_meV_per_atom": 3}, "structure": {"cell": {"a": 4.203, "c": 21.001}, "sites": [["La", "3a", 0, 0, 0], ["Br", "3a", 0, 0, 0.2398], ["Br", "3a", 0, 0, 0.4268], ["F", "3a", 0, 0, 0.6666]], "relaxed_in": "r²SCAN+rVV10", "before_relaxation": {"source": "a calculated one from the Alexandria database", "space_group": "Cm", "cell": {"a": 7.348, "b": 4.242, "c": 7.945, "beta": 107.1}, "sites": [["La", "2a", 0, 0, 0], ["Br", "2a", 0.251, 0, 0.7404], ["Br", "2a", 0.416, 0, 0.2595], ["F", "2a", 0.6667, 0, 0.9999]]}}, "notes_on_the_results": {"notes": ["DFT reaches this structure both by itself and after a learned potential has taken the relaxation's first steps. No distortion of lower symmetry was looked for, except any that an order of spins or orbitals brings, so the crystal may be unstable against one.", "The crystal's relaxation began in space group Cm with 4 atoms in the primitive cell, and ended within 0.03 Å of the higher symmetry of space group R3m.", "Through its 6 Br and 3 F, La shares faces with 6 La.", "The strongest bonds, judged by their lengths, form layers, and the shortest contact between those is Br–Br at 3.92 Å.", "No other structure of this formula was found to lie lower.", "No moments survive from a start with parallel spins.", "The band gap is indirect, from Γ to the zone-boundary point k = (0, 0, 1.5). The least direct gap lies at Γ. Here k is in the reciprocal axes of the conventional cell."]}, "run_times": {"relaxation_and_ground_state": ["The learned potential PET-MAD, first guess at the structure, which DFT may not use (4 atoms): 13 s on 4 vCPUs (AMD EPYC).", "r²SCAN+rVV10 single point, 2 runs (4 atoms, spin-polarised): 6 s (81 k-points) and 6 s (72 k-points) on 4 vCPUs (AMD EPYC).", "r²SCAN+rVV10 relaxation, 3 runs (4 atoms): from 7 s (64 k-points, 2 steps) to 11 s (64 k-points, 6 steps) on 4 vCPUs, summing to 29 s.", "r²SCAN+rVV10 relaxation (4 atoms, 375 k-points, 3 steps): 5 s on 16 vCPUs (AMD EPYC).", "r²SCAN+rVV10 single point with band energies, 2 runs (4 atoms, 96 k-points): 8 s (bands at 21 k-points) and 17 s (bands at 161 k-points) on 4 vCPUs (Intel Xeon).", "Together these used 6.6 vCPU-minutes."]}}